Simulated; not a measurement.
{"formula": "NaScBr3", "space_group": "P-1", "property": "relaxed structure and formation energy", "method": {"name": "r²SCAN+rVV10", "program": "dft"}, "notes": ["A learned potential took the relaxation's first steps, and DFT finished it. No distortion of lower symmetry was looked for, except any that an order of spins or orbitals brings, so the crystal may be unstable against one.", "The hull is built from a list of measured and predicted phases of these elements, in the same method. Most of those were relaxed by a learned potential and then loosely by DFT, which in a few left the potential's cell as it was.", "In our tests the cohesive energies of 22 transition metals missed by 0.4 eV per atom on average, and a compound carries its elements' errors in proportion.", "A label such as Na1 counts that element's sites, in the structure's order.", "The formation energy is relative to bcc Na, hcp Sc (ferromagnetic in r²SCAN+rVV10, unlike the real metal; the moments lower that metal by about 40 meV per Sc atom) and solid Br₂.", "Our list of phases has no other structure of this formula, so none was compared.", "Its gap is called direct or indirect in the zone of the magnetic cell, which is twice as large as the crystal's primitive cell and folds its bands.", "Without a U, the gap in r²SCAN+rVV10 of a compound with moments on an open d shell can be several times too narrow.", "r²SCAN+rVV10 can choose the wrong magnetic order, or give one to a crystal that really has none."], "caution": "Some of these results are doubtful; see the notes after them.", "structure": {"cell": {"a": 7.306, "b": 7.813, "c": 9.622, "alpha": 91.26, "beta": 103.41, "gamma": 90.44}, "sites": [["Na", "2i", 0.2148, 0.1243, 0.4631], ["Na", "2i", 0.2185, 0.6245, 0.4577], ["Sc", "2i", 0.3745, 0.656, 0.8606], ["Sc", "2i", 0.3884, 0.1283, 0.8706], ["Br", "2i", 0.021, 0.6327, 0.6924], ["Br", "2i", 0.027, 0.1302, 0.693], ["Br", "2i", 0.2371, 0.8915, 0.0182], ["Br", "2i", 0.262, 0.3927, 0.0126], ["Br", "2i", 0.4567, 0.3808, 0.6754], ["Br", "2i", 0.4596, 0.8806, 0.6675]], "relaxed_in": "r²SCAN+rVV10", "before_relaxation": {"source": "a calculated one from the Alexandria database", "space_group": "P2_1/m", "cell": {"a": 7.626, "b": 3.944, "c": 9.73, "beta": 103.61}, "sites": [["Na", "2e", 0.211, 0.25, 0.4535], ["Sc", "2e", 0.3815, 0.25, 0.8638], ["Br", "2e", 0.0349, 0.25, 0.6924], ["Br", "2e", 0.5435, 0.25, 0.3272], ["Br", "2e", 0.7409, 0.25, 0.9844]]}}, "values": {"formation_energy_eV_per_atom": -1.737, "energy_above_hull_meV_per_atom": 52, "cohesive_energy_eV_per_atom": 3.7, "band_gap_eV": 0.68, "gap_is_direct": false, "least_direct_gap_eV": 0.71, "density_g_per_cm3": 3.83, "volume_Å3_per_atom": 26.71, "magnetic_order": "antiferromagnetic", "kind_of_order_is_decided_in_this_method": true, "net_moment_μB_per_formula_unit": 0.0, "dimensions_of_bonding": 3, "is_polar": false, "nearest_neighbours_Å": {"Sc–Br": 2.69, "Na–Br": 2.79}, "neighbours": {"Na1 and Na2": "6 Br at 2.79 to 3.09 Å [NaBr₆ octahedron, uneven bonds, angles 78 to 105°]", "Sc1": "6 Br at 2.69 to 2.92 Å and 2 Sc at 3.20 and 3.69 Å [ScBr₆ octahedron, angles 81 to 108°]", "Sc2": "6 Br at 2.70 to 2.87 Å and 3 Sc (1 at 3.20, 1 at 3.36 and 1 at 3.69 Å) [ScBr₆ octahedron, angles 82 to 107°]", "Br1 and Br2": "1 Sc at 2.71 to 2.79 Å and 3 Na at 2.79 to 2.95 Å", "Br3 and Br4": "3 Sc at 2.69 to 2.78 Å", "Br5 and Br6": "2 Sc at 2.75 to 2.92 Å and 3 Na at 2.94 to 3.09 Å"}, "shortest_distances_of_other_pairs_Å": {"Na–Sc": 3.78, "Na–Na": 3.89}, "lowest_mixture_of_other_formulas": [{"formula": "ScBr2", "space_group": "R3m", "share_of_atoms": 0.6, "formation_energy_eV_per_atom": -1.782, "structure_is_from": "Alexandria"}, {"formula": "NaBr", "space_group": "Fm-3m", "share_of_atoms": 0.4, "formation_energy_eV_per_atom": -1.8, "structure_is_from": "the Materials Project"}], "energy_above_that_mixture_meV_per_atom": 52}, "notes_on_the_results": {"notes": ["The crystal's relaxation began in space group P2_1/m with 10 atoms in the primitive cell, and didn't keep that symmetry.", "Through its 6 Br, each Na shares a face with 1 Sc, edges with 6 Na, and corners with 6 Sc. Through its 6 Br, each Sc shares a face with 1 Na, edges with 4 Sc, and corners with 6 Na.", "The pattern of the opposed spins is in doubt, since the order that was lowest in rougher runs seems to lack a change of structure by which the ground state gained.", "Against the structure on which the magnetic orders were first compared, the lowest one's relaxation strains the crystal by up to 2.3% and shifts atoms by up to 0.25 Å."], "on_the_method": {"known_error": "On compounds with a large volume per atom in our tests, it missed measured formation enthalpies by 0.06 eV per atom and volumes by 1.7% on average. Its competing phases and elements may have used any of our builds. Put on one zero, their energies agreed within 0.13 meV per atom in nine of ten, but about one magnetic run in fifty ended in another state."}}, "run_times": {"relaxation_and_ground_state": ["The learned potential PET-MAD, first guess at the structure, which DFT may not use (10 atoms): 8 s on 4 vCPUs (AMD EPYC).", "r²SCAN+rVV10 single point, 7 runs (10 atoms): from 8 s (48 k-points, light settings) to 19 s (48 k-points, spin-polarised, light settings) on 4 vCPUs, summing to 93 s.", "r²SCAN+rVV10 single point, 15 runs (spin-polarised): from 4 s (20 atoms, 24 k-points, light settings) to 1.8 min (40 atoms, 48 k-points) on 16 vCPUs (Intel Xeon), summing to 4.3 min.", "r²SCAN+rVV10 relaxation, 3 runs (spin-polarised): from 35 s (10 atoms, 72 k-points, 6 steps) to 3.1 min (40 atoms, 48 k-points, 6 steps) on 16 vCPUs (Intel Xeon), summing to 5.4 min.", "r²SCAN+rVV10 single point with band energies, 2 runs (40 atoms, 48 k-points, spin-polarised): 2.0 min (bands at 108 k-points) and 4.4 min (bands at 82 k-points) on 16 vCPUs.", "Together these used 4.4 vCPU-hours."]}}